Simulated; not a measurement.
{"formula": "C26H22N4O10Zn2", "space_group": "P-1", "property": "spin–orbit splittings at the band edges", "method": {"name": "r²SCAN with spin–orbit coupling", "program": "dft", "known_error": "In our tests on 11 semiconductors with no atom heavier than tellurium, r²SCAN's split-off energies were typically 5% under the measured ones (in Carrier and Wei, arXiv:cond-mat/0403409), while its gaps are usually too narrow, and its spin splittings have had only one test against measurement (Sakano et al., arXiv:1205.3005)."}, "notes": ["The bands, and so the gap, were made self-consistent with spin–orbit coupling, with no atom moved.", "The crystal has an inversion, which with time reversal keeps every level twofold, so no band's spins are split.", "Coordinates of k are in the reciprocal axes of the conventional cell.", "The remaining notes are on the crystal's structure and ground state.", "The gap in r²SCAN+rVV10 is typically 20 to 30% too narrow, by our tests."], "structure": {"cell": {"a": 8.038, "b": 8.299, "c": 10.092, "alpha": 101.07, "beta": 99.79, "gamma": 106.09}, "sites": [["N", "2i", 0.162, 0.2353, 0.4088], ["N", "2i", 0.2879, 0.0518, 0.4744], ["H", "2i", 0.071, 0.9545, 0.734], ["H", "2i", 0.0867, 0.8145, 0.3526], ["H", "2i", 0.0844, 0.8752, 0.9864], ["H", "2i", 0.113, 0.4392, 0.8968], ["H", "2i", 0.1699, 0.0716, 0.1221], ["H", "2i", 0.3007, 0.9306, 0.0958], ["H", "2i", 0.3648, 0.8533, 0.5356], ["H", "2i", 0.4161, 0.3242, 0.5567], ["H", "2i", 0.419, 0.2378, 0.7916], ["H", "2i", 0.4705, 0.2015, 0.2143], ["H", "2i", 0.4794, 0.0638, 0.6464], ["Zn", "2i", 0.1617, 0.467, 0.3902], ["C", "2i", 0.0527, 0.0701, 0.34], ["C", "2i", 0.1301, 0.9543, 0.3798], ["C", "2i", 0.2119, 0.5566, 0.68], ["C", "2i", 0.2029, 0.9821, 0.0449], ["C", "2i", 0.2421, 0.5382, 0.926], ["C", "2i", 0.2619, 0.5169, 0.1712], ["C", "2i", 0.3027, 0.2202, 0.489], ["C", "2i", 0.3129, 0.6138, 0.8276], ["C", "2i", 0.3392, 0.5923, 0.0639], ["C", "2i", 0.4252, 0.9891, 0.5386], ["C", "2i", 0.4276, 0.1993, 0.996], ["C", "2i", 0.4783, 0.7442, 0.8654], ["C", "2i", 0.5036, 0.7216, 0.102], ["O", "2i", 0.0497, 0.462, 0.6504], ["O", "2i", 0.1356, 0.3793, 0.1382], ["O", "2i", 0.2713, 0.0688, 0.9467], ["O", "2i", 0.2919, 0.6007, 0.5885], ["O", "2i", 0.3289, 0.6045, 0.2992]], "relaxed_in": "r²SCAN+rVV10", "starting_structure": "a measured one from the Crystallography Open Database"}, "values": {"r²SCAN_gap_without_the_coupling_eV": 3.02, "r²SCAN_gap_with_the_coupling_eV": 3.02, "valence_top_at": "zone-boundary point k = (0.5, −0.5, 0.5)", "conduction_bottom_at": "zone-boundary point k = (0.5, −0.5, 0.5)", "valence_spin_splitting_meV": 0, "valence_spin_splitting_coefficient_α_eV_Å": 0, "conduction_spin_splitting_meV": 0, "conduction_spin_splitting_coefficient_α_eV_Å": 0}, "ground_state": {"method": "r²SCAN+rVV10", "program": "dft", "energy_above_hull_meV_per_atom": 203, "magnetic_order": "none"}, "notes_on_the_results": {"notes": ["Without the coupling, neither edge is a threefold level that lies clear of the other bands, so no split-off energy is given."]}, "run_times": {"this_property": ["r²SCAN single point, 2 runs (64 atoms): 10 s (18 k-points) and 25 s (72 k-points) on 16 vCPUs (AMD EPYC).", "r²SCAN single point with band energies, 3 runs (64 atoms, 18 k-points): from 14 s (bands at 24 k-points) to 40 s (bands at 96 k-points) on 16 vCPUs (AMD EPYC), summing to 72 s.", "r²SCAN+SOC single point with band energies (64 atoms, 18 k-points, with a search for the band edges over many further k-points): 40 s on 16 vCPUs (AMD EPYC).", "Together these used 39 vCPU-minutes."]}}